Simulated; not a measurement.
{"formula": "C22H24N6O12Zn2", "space_group": "P-1", "property": "band gap", "method": {"name": "HSE06, without phonons or spin–orbit coupling, but for the values that name the coupling", "program": "dft", "known_error": "In our tests on crystals other than halides to which it gave 4 to 6 eV, HSE06 missed 14 measured band gaps by 0.4 eV on average, nearly always too narrow, and 28 edges of absorption by as much, either way."}, "notes": ["Coordinates of k are in the reciprocal axes of the conventional cell."], "values": {"band_gap_eV": 4.96, "gap_type": "direct", "valence_top_at": "zone-boundary point k = (0, 0.5, 0)", "conduction_bottom_at": "zone-boundary point k = (0, 0.5, 0)", "least_direct_gap_eV": 4.96, "band_gap_with_spin_orbit_eV": 4.96}, "structure": {"cell": {"a": 7.199, "b": 9.241, "c": 10.043, "alpha": 82, "beta": 70.67, "gamma": 73.05}, "sites": [["N", "2i", -0.0002, 0.2574, 0.346], ["N", "2i", 0.0134, 0.6567, 0.864], ["N", "2i", 0.1288, 0.1489, 0.2523], ["H", "2i", 0.0368, 0.6255, 0.0665], ["H", "2i", 0.1916, 0.5224, 0.6837], ["H", "2i", 0.1636, 0.9572, 0.9774], ["H", "2i", 0.2055, 0.1513, 0.0277], ["H", "2i", 0.2253, 0.4967, 0.9403], ["H", "2i", 0.2121, 0.9606, 0.3198], ["H", "2i", 0.2394, 0.9159, 0.4646], ["H", "2i", 0.2811, 0.2556, 0.7762], ["H", "2i", 0.3634, 0.723, 0.0679], ["H", "2i", 0.3835, 0.4672, 0.1038], ["H", "2i", 0.494, 0.8272, 0.5518], ["H", "2i", 0.4946, 0.7375, 0.2748], ["Zn", "2i", 0.0107, 0.7428, 0.4457], ["C", "2i", 0.0647, 0.5564, 0.9787], ["C", "2i", 0.0846, 0.6269, 0.7257], ["C", "2i", 0.1196, 0.204, 0.1269], ["C", "2i", 0.1883, 0.0501, 0.7079], ["C", "2i", 0.2729, 0.442, 0.3862], ["C", "2i", 0.2814, 0.8783, 0.9041], ["C", "2i", 0.3144, 0.9086, 0.759], ["C", "2i", 0.3909, 0.7451, 0.955], ["C", "2i", 0.4309, 0.3307, 0.2847], ["C", "2i", 0.4614, 0.8044, 0.6647], ["C", "2i", 0.4679, 0.3604, 0.1398], ["O", "2i", 0.0814, 0.1539, 0.79], ["O", "2i", 0.1938, 0.0604, 0.5781], ["O", "2i", 0.1945, 0.3952, 0.5103], ["O", "2i", 0.2283, 0.578, 0.3389], ["O", "2i", 0.2433, 0.8691, 0.3813], ["O", "2i", 0.3716, 0.3089, 0.7888]], "relaxed_in": "r²SCAN+rVV10", "starting_structure": "a measured one from the Crystallography Open Database"}, "ground_state": {"method": "r²SCAN+rVV10", "program": "dft", "energy_above_hull_meV_per_atom": 180, "band_gap_eV": 3.85, "magnetic_order": "none"}, "notes_on_the_results": {"notes": ["Spin–orbit coupling doesn't change the gap in r²SCAN on this structure, and so is taken not to change HSE06's."]}, "run_times": {"this_property": ["HSE06 single point with band energies (66 atoms, 12 k-points, bands at 8 k-points): 40 s on 32 vCPUs (AMD EPYC).", "r²SCAN single point, 2 runs (66 atoms): 10 s (18 k-points) and 23 s (80 k-points) on 16 vCPUs (AMD EPYC).", "r²SCAN single point with band energies, 2 runs (66 atoms, 18 k-points): 18 s (bands at 30 k-points) and 29 s (bands at 78 k-points) on 16 vCPUs (AMD EPYC).", "r²SCAN+SOC single point with band energies (66 atoms, 18 k-points, with a search for the band edges over many further k-points): 22 s on 16 vCPUs (AMD EPYC).", "Together these used 49 vCPU-minutes.", "Of these, the runs added for a study of the band edges with spin–orbit coupling (methods run: r²SCAN, r²SCAN+SOC) used 27 vCPU-minutes.", "A calculation may also rest on runs that weren't added for it."]}}